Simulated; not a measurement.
{"step": "RuCp2* → Ru(Cp)* + (Cp)*", "covered_by": "O*, 8 in the cell, or 5.0 a nm²", "abbreviations": {"Cp": "cyclopentadienyl, C5H5"}, "face": "Ru(0001)", "about": "Part of a network of reactions for the thermal atomic layer deposition of Ru on itself. The slab was cut from the crystal at rev-vdW-DF2's lattice (a = 2.711, c = 4.276 Å), and is 6.4 Å thick, with its lowest 50% of atoms held. In rev-vdW-DF2's tests of this slab with Cl, CO and an adatom, a finer k-mesh than the energies' moved an energy of adsorption by up to 0.01 eV (0.5%), a wider cell (where the site was the same) by 0.01 eV (0.6%), and more held layers by 0.07 eV (3.3%), where the percentages are of those energies' mean size.", "method": "Plane-wave PAW DFT in our DFT code. rev-vdW-DF2 made the structures and vibrations, from starts that learned potentials proposed, and r²SCAN+rVV10, optB88-vdW and RPBE are single points on those structures. optB88-vdW is close kin to rev-vdW-DF2, so their agreement shows little. RPBE has no dispersion, so it binds large fragments too weakly, to the slab and to each other. A star marks what is adsorbed. Energies are electronic, with no zero-point energy unless they say so. PET-MAD ran with D3 dispersion. The slab is Ru100, with its lowest 50 atoms held, in a cell of 1.59 nm² by 27.5 Å, with a dipole correction. Its k-mesh is 2×2 shifted for structures and 3×3 shifted for energies, which are extrapolated from a Gaussian smearing of 0.2 eV. Each energy had a search for lower electronic states. rev-vdW-DF2's also tested for a magnet, and the other methods have spin only where it found one. In a bond or a structure the slab's atoms are marked (s) and the layer's (l), and z is from the slab's highest atom under the layer alone. Atoms count as bonded within 1.22 times the sum of their covalent radii plus 0.1 Å, and hollows of different stacking aren't told apart. Wavenumbers are with the slab held still, so by the reduced mass the stretch of a bond to one of its atoms is too low, by up to about half where that atom is much the lighter. The layer is held still too, so the stretch of a heavy atom's bond to one of its light atoms can be several times too low. The layer's copies are spectators, and whatever the equation names is added to them. Every structure has that same count, which stay whole on the slab but are arranged anew, and its energy is taken against the layer alone, as its own search arranged it, which needn't be the lowest way. What is added can squeeze the spectators into the rest of a small cell, which can cost more than on a wide face at this coverage. Only a metal atom that is added, bare or in a complex, may bond to spectators, and not if one of its ligands is their like. Any other bond to one counts as another species, and so as another step. Whether such a layer would form, or last at a process's temperature, isn't tested here. Each reactant and product is at its lowest found, in a cell of its own with the whole layer. But RuCp2* was sought by landing the free molecule, so a lower form may lie behind a barrier. A path may pass through such a form, and the values still count from the given one.", "the_layer_alone_in_rev-vdW-DF2": {"copies_by_their_bonds": {"O to 3 Ru": 8}}, "search": "The learned potential PET-MAD began 32 scans, tried tops in 64 further arrangements of the spectators, and refined the lowest. DFT tried 3 of its lowest paths, and a lower one may exist. Moves between sites, of the spectators too, are taken to be faster than the step.", "known_errors": ["Against 15 barriers of small molecules on Ru, Rh, Ir and NiAl, derived from measurements (three are those of functionals that match molecular beams, one of them RPBE), the mean absolute error was 0.41 eV (46% of the mean size) in rev-vdW-DF2, 0.50 (55%) in r²SCAN+rVV10, 0.35 (39%) in optB88-vdW and 0.16 (18%) in RPBE. On average rev-vdW-DF2 put the 7 from the gas 0.56 eV (77%) too low, the 5 splittings on the surface 0.29 eV (31%) too low and the 3 recombinations 0.28 eV (22%) too high. In rev-vdW-DF2, 29 differences between them of over 0.2 eV (0.87 on average) were 58% off, and 86% had the right sign. So rev-vdW-DF2 missed our pass mark (0.2 eV and 25%, with differences under 50% off and 85% right in sign). RPBE met it. Trends between faces are barely tested. No measured case had a halogen, a precursor or a large ligand, or was on Mo or a silicide.", "In all 26 whole reactions that were checked against tabulated enthalpies (of metal halides, carbonyls and RuO₄), all four methods put the way from the gaseous precursor to the film too far uphill, by a mean 1.6 to 1.9 eV a molecule (47% to 57% of the mean size). Their spread doesn't show this error, and how it's shared among the steps is unknown.", "That check is of clean faces. Among spectators only two values were checked, water's binding among O on Ru and CO's barrier to burning among O on Rh (with 0.44 of a layer, against the measured 0.5), and the mean absolute error was 0.18 eV (20% of the mean size) in rev-vdW-DF2, 0.33 (37%) in r²SCAN+rVV10, 0.18 (21%) in optB88-vdW and 0.27 (30%) in RPBE. These are too few for a pass.", "A lower arrangement may exist. A fragment that is no step's reactant has seldom had such a start.", "Of 161 random states and tops on covered faces, a search twice as long from another seed found one lower by over 0.1 eV for 29 (18%), by 1.12 eV at most, and only a higher one for 25. It found one for 1 of the 2 that had none.", "In 14 random cases with no spin in the narrower cells, VASP's r²SCAN+rVV10 gave the saddles' heights over their two ends within 0.008 eV of this program's on average (1.0% of their mean size), and 0.04 eV at worst."], "outcome": "The top is a saddle that was converged on DFT's forces, with a negative curvature along its mode. DFT relaxations from its two sides gave the structures before and after it. Those could stop at 0.05 eV/Å, so either may be a shelf and no true minimum. It's the highest point of a path of several stages, not all of which DFT followed. The reactants are still whole on both sides of this saddle, so it only changes how they're bound. A further search went on from there towards the products, and its top lies 1.57 eV lower in rev-vdW-DF2.", "top_above_the_reactants_eV": {"covered": {"rev-vdW-DF2": 1.34, "r²SCAN+rVV10": 1.44, "optB88-vdW": 1.46, "RPBE": 1.8, "range": "0.46 eV, 30% of their mean size (0.12 eV without RPBE)"}, "clean": {"rev-vdW-DF2": 1.19, "r²SCAN+rVV10": 1.26, "optB88-vdW": 1.21, "RPBE": 1.25}}, "top_above_the_free_molecule_eV": {"covered": {"rev-vdW-DF2": 0.33, "r²SCAN+rVV10": 0.15, "optB88-vdW": 0.37, "RPBE": 2.24, "range": "2.09 eV, 271% of their mean size (0.22 eV without RPBE)", "signs": "agree"}, "clean": {"rev-vdW-DF2": 0.08, "r²SCAN+rVV10": -0.18, "optB88-vdW": 0.15, "RPBE": 1.78}}, "rise_of_the_top_from_the_clean_face_eV": {"rev-vdW-DF2": 0.26, "r²SCAN+rVV10": 0.33, "optB88-vdW": 0.23, "RPBE": 0.46, "range": "0.23 eV, 72% of their mean size (0.10 eV without RPBE)", "signs": "agree"}, "rates": {"about": "By transition-state theory, at kT/h over the highest in free energy of the top and the two sides, with no tunnelling, diffusion or count of equivalent paths. Where two fragments meet, a constant is per site, and is to be multiplied by both coverages. The adsorbate's atoms vibrate harmonically on a rigid slab, with imaginary modes and those under 50 cm⁻¹ raised to that, which understates the entropy of what is loosely bound. They leave out the layer's own vibrations and the entropy of its arrangements. The products apart have no energy here, so no rise to them is counted.", "°C": [200, 300, 400], "forward": {"rev-vdW-DF2_zero_point_change_to_the_top_eV": -0.12, "rev-vdW-DF2_prefactor_over_the_top_at_300_°C_per_s": "6.2e+11", "log10_rate_constant_per_s": {"rev-vdW-DF2": [-1.3, 1.0, 2.7], "r²SCAN+rVV10": [-2.3, 0.2, 2.0], "optB88-vdW": [-2.5, 0.0, 1.8], "RPBE": [-6.2, -3.0, -0.8], "range": [4.9, 4.0, 3.5], "range_without_RPBE": [1.2, 1.0, 0.9]}}, "from_the_gas": {"about": "Of an ideal gas that is trapped at every collision, and then either leaves or takes this step, on 15 sites a nm². It assumes a free way to where the path begins, which may be a ready hole in the layer, so the real chance may be orders of magnitude lower.", "collisions_per_site_and_s_at_10_Pa": [5300.0, 4800.0, 4500.0], "log10_chance_per_collision_if_the_way_in_is_free": {"rev-vdW-DF2": [-7.3, -6.7, -6.2], "r²SCAN+rVV10": [-5.4, -5.1, -4.9], "optB88-vdW": [-7.7, -7.0, -6.5], "RPBE": [-27.6, -23.4, -20.5], "range": [22.2, 18.3, 15.6], "range_without_RPBE": [2.3, 1.9, 1.6]}}}, "in_rev-vdW-DF2": {"apart": {"RuCp2*": "C to 1 Ru"}, "along_the_path": {"before": {"eV_against_the_top_on_the_structures_mesh": -0.01, "parting_Ru1–C4_Å": 2.26, "bonded": "C to 1 Ru (×5)"}, "top": {"eV_against_the_top_on_the_structures_mesh": 0.0, "parting_Ru1–C4_Å": 2.27, "bonded": "C to 1 Ru (×5)"}, "after": {"eV_against_the_top_on_the_structures_mesh": -1.81, "parting_Ru1–C4_Å": 3.15, "bonded": "Ru to 3 Ru; C to 1 Ru (×4); C to 2 Ru"}}, "at_the_top": {"bonds_to_the_slab_Å": {"C2–Ru(s)": [2.28], "C4–Ru(s)": [2.21], "C6–Ru(s)": [2.14], "C8–Ru(s)": [2.3], "C10–Ru(s)": [2.27]}, "own_bonds_Å": {"Ru1–C4": 2.27, "C2–C4": 1.45, "Ru1–H5": 2.02, "Ru1–C6": 2.31, "C4–C6": 1.5, "Ru1–H7": 1.97, "C6–H7": 1.14, "C6–C8": 1.48, "C2–C10": 1.47, "C8–C10": 1.43, "Ru1–C12": 2.15, "Ru1–C14": 2.13, "C12–C14": 1.44, "Ru1–C16": 2.14, "C14–C16": 1.44, "Ru1–C18": 2.12, "C16–C18": 1.44, "Ru1–C20": 2.12, "C12–C20": 1.43, "C18–C20": 1.45}, "bader_charge_e": 0.11, "bader_charges_e": {"Ru1": 0.57, "C2": -0.11, "C4": -0.27, "C6": -0.26, "C8": -0.11, "C10": -0.11, "C12": -0.09, "C14": -0.09, "C16": -0.09, "C18": -0.07, "C20": -0.07}, "work_function_eV": {"the_layer_alone": 5.69, "with_it": 4.16}, "wavenumbers_cm-1": "44i 30 41 60 78 91 109 145 181 287 317 400 422 431 444 543 551 558 590 635 664 745 756 778 799 800 817 820 829 854 880 883 895 912 946 963 980 994 1037 1038 1047 1051 1095 1214 1242 1254 1274 1311 1336 1340 1344 1384 1397 2562 2605 3092 3098 3107 3118 3127 3130 3150 3155", "to_the_nearest_spectators_Å": ["H21–O(l) 2.29", "H19–O(l) 2.64", "H9–O(l) 2.85"], "structure_Å": "Ru1 0.00 0.00 3.70; C2 -2.83 0.82 2.11; H3 -3.26 1.72 2.54; C4 -1.41 0.56 2.02; H5 -0.62 1.33 2.31; C6 -1.19 -0.91 1.95; H7 -0.27 -1.44 2.38; C8 -2.54 -1.52 2.07; H9 -2.70 -2.53 2.44; C10 -3.52 -0.48 2.13; H11 -4.52 -0.61 2.53; C12 1.04 1.19 5.16; H13 0.75 2.19 5.46; C14 0.59 -0.04 5.74; H15 -0.12 -0.13 6.56; C16 1.21 -1.13 5.05; H17 1.06 -2.19 5.25; C18 2.01 -0.58 3.99; H19 2.58 -1.15 3.25; C20 1.90 0.86 4.06; H21 2.36 1.55 3.36; Ru(s) -2.06 1.16 -0.01; Ru(s) -0.74 -1.16 -0.14; Ru(s) -3.40 -1.17 -0.03; O(l) 2.04 2.01 1.14; O(l) 1.90 -2.70 1.22; O(l) -2.17 -5.03 1.17"}}, "notes": ["On the clean face, the saddle's mode hardly changes the reacting Ru–C distance, so it's mainly another motion, such as a turn, a slide or an approach to the slab.", "In RPBE the reactant lies above the free molecule at this structure, so barriers and rates from that state mean little there."], "run_times": ["a search for a fragment's layers with the learned potential PET-MAD (137 atoms): 3,325 s on 16 vCPUs (AMD EPYC).", "anneals by molecular dynamics, and relaxations with a learned potential, and not DFT (108 atoms): 91 s on one shared H100.", "relaxations with a learned potential, and not DFT (108 atoms): 1 s on one shared H100.", "rev-vdW-DF2 relaxation of a slab in our DFT code, 4 runs (108 atoms): 76 to 169 s each on 16 vCPUs (AMD EPYC).", "rev-vdW-DF2 single point on a slab in our DFT code, with a search for lower electronic states, 4 runs (108 to 129 atoms): 48 to 834 s each on 16 vCPUs (AMD EPYC).", "a search for a fragment's poses with the learned potential PET-MAD (121 atoms): 428 s on 16 vCPUs (AMD EPYC).", "a search for a step's saddles with the learned potential PET-MAD, 3 runs (121 to 129 atoms): 3,234 to 6,174 s each on 16 vCPUs (AMD EPYC).", "a search for a fragment's poses among spectators with the learned potential PET-MAD (129 atoms): 305 s on 16 vCPUs (AMD EPYC).", "rev-vdW-DF2 search for a saddle and its ends in our DFT code, with the learned potential PET-MAD choosing the steps, 2 runs (129 atoms): 3,511 to 10,669 s each on 16 vCPUs (AMD EPYC).", "r²SCAN+rVV10 single point on a slab in our DFT code, with a search for lower electronic states, 2 runs (108 to 129 atoms): 284 to 384 s each on 16 vCPUs (AMD EPYC).", "optB88-vdW single point on a slab in our DFT code, with a search for lower electronic states, 2 runs (108 to 129 atoms): 93 to 122 s each on 16 vCPUs (AMD EPYC).", "RPBE single point on a slab in our DFT code, with a search for lower electronic states, 2 runs (108 to 129 atoms): 75 to 97 s each on 16 vCPUs (AMD EPYC).", "rev-vdW-DF2 force constants of an adsorbate by finite differences in our DFT code, 4 runs (129 atoms): 1,151 to 1,742 s each on 16 vCPUs (AMD EPYC)."]}